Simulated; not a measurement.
{"formula": "Rb3NaCe2Te6", "space_group": "C2/m", "property": "refractive index and optical absorption", "method": {"name": "r²SCAN+rVV10 by independent particles, moved to HSE06's gap, without excitons, local fields, phonons or spin–orbit coupling", "program": "dft", "known_error": "In our tests on 54 crystals with direct gaps over 1.2 eV, it missed the refractive index measured below the gap by 3% on average, while Abbe numbers were about a quarter too high, and absorption near the edge was often only half the measured."}, "notes": ["If p, d or f levels of Te form a band edge, spin–orbit coupling mixes them, which can brighten a weak or forbidden transition, though not one that parity forbids. r²SCAN+rVV10 misplaces the f levels of Ce, so the transitions from or to them are unreliable.", "The onsets share the error of HSE06's gap. In our three tests on gaps that end in an empty f level, HSE06 without spin–orbit coupling lay 0 to 1.1 eV above the measured optical gap.", "The remaining notes are on the crystal's structure and ground state.", "r²SCAN leaves the 4f electron of trivalent Ce at the Fermi level, which can make an insulator a metal. A partly filled 4f shell has several states in r²SCAN, and a calculation can end in one that is up to 0.1 eV per atom above the lowest.", "Without spin–orbit coupling, a narrow gap in r²SCAN+rVV10 of a compound of Sb, Te, Hg or Tl can be too wide as well as too narrow.", "With spin–orbit coupling a gap in r²SCAN+rVV10 is usually too narrow, so it needn't be nearer the real one than the gap without."], "caution": "Some of these results are doubtful; see the notes after them.", "structure": {"cell": {"a": 7.982, "b": 13.817, "c": 8.754, "beta": 107.56}, "sites": [["Rb", "2a", 0, 0, 0], ["Rb", "4g", 0, 0.3417, 0], ["Na", "2d", 0, 0.5, 0.5], ["Ce", "4h", 0, 0.1676, 0.5], ["Te", "4i", 0.216, 0, 0.6993], ["Te", "8j", 0.2443, 0.3239, 0.7043]], "relaxed_in": "r²SCAN+rVV10", "starting_structure": "a calculated one from the Alexandria database"}, "values": {"refractive_index_at_long_wavelengths": 2.63, "electronic_permittivity": 6.93, "refractive_index_at_589_nm": 2.65, "refractive_index_at_589_nm_by_polarisation": {"along a": 2.64, "along b": 2.68, "perpendicular to the ab plane": 2.73}, "birefringence_at_long_wavelengths": 0.303, "birefringence_at_589_nm": 0.082, "abbe_number": null, "onset_of_direct_absorption_at_1_per_μm_eV": 1.56, "onset_above_band_gap_eV": 0.11, "onset_of_direct_absorption_at_10_per_μm_eV": 1.68, "direct_absorption_at_589_nm_per_μm": 24, "efficiency_of_an_ideal_solar_cell_0.5_μm_thick_by_direct_absorption_percent": 28.9}, "ground_state": {"method": "r²SCAN+rVV10", "program": "dft", "energy_above_hull_meV_per_atom": 50, "magnetic_order": "none"}, "notes_on_the_results": {"notes": ["Every transition is moved up by 0.57 eV, which makes the least direct gap 1.45 eV, as in HSE06. That is also its band gap.", "The transition across r²SCAN+rVV10's least direct gap, at Γ, is forbidden or nearly so: its Kane energy 2|p|²/m is under 0.01 eV. The first transition at that point whose mean Kane energy is 1 eV or more lies 2.09 eV higher.", "The polarisations' onsets lie close together: their spread, from where one reaches 1 per μm to where all do, is 0.08 eV.", "Up to 8 eV, the mean ε₂, smoothed by 0.1 eV, has peaks of 6.5 at 2.0 eV, 6.9 at 3.8 eV, 6.3 at 6.0 eV and 6.1 at 6.9 eV.", "Light of 589 nm lies above the direct gap, so the index there is the real part of a complex one, which we haven't tested and which can change fast with the wavelength. The mean index doesn't rise from 656 nm to 486, where it is 3.03 and 2.26, so it has no Abbe number.", "Sunlight (AM1.5G) offers 30.8 mA/cm² above the band gap of 1.45 eV, of which a film 500 nm thick on a mirror, with no reflection at its front, absorbs 27.3. With only the radiative loss of a perfect absorber with that gap, a film's efficiency would be 28.9%.", "Spin–orbit coupling, which is left out, narrows the least direct gap by 0.31 eV, and may move the onsets by as much. A solar cell's efficiency could be far from this one.", "The remaining notes are on the crystal's structure and ground state.", "Its Ce comes out tetravalent, with no moment, which is doubtful in a compound without N, O, F or Cl: in our tests Ce was trivalent in all 30 such compounds that had a gap and a measured structure, though most of their formulas ask for that. So the real crystal, if it exists, may have moments on Ce, and then a narrower gap or none, whatever the method's usual error."]}, "run_times": {"this_property": ["HSE06 single point with band energies (12 atoms, 36 k-points, bands at 4 k-points): 1.8 min on 32 vCPUs (Intel Xeon).", "r²SCAN+rVV10 single point with independent-particle optics (12 atoms, 84 k-points, 180 bands, k·p interpolation between the k-points): 51 s on 16 vCPUs (Intel Xeon).", "r²SCAN+rVV10 single point with independent-particle optics (12 atoms, 84 k-points, 1 k-point for the optics, 46 empty bands): 44 s on 16 vCPUs (Intel Xeon).", "Together these used 82 vCPU-minutes."]}}